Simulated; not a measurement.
{"formula": "CoRh8", "space_group": "I4/mmm", "property": "relaxed structure and formation energy", "method": {"name": "r²SCAN", "program": "dft", "known_error": "On magnetic metals in our tests, it missed measured formation enthalpies by 0.08 eV per atom and volumes by 2% on average. Its competing phases and elements may have used any of our builds. Put on one zero, their energies agreed within 0.13 meV per atom in nine of ten, but about one magnetic run in fifty ended in another state."}, "notes": ["A learned potential took the relaxation's first steps, and DFT finished it. No distortion of lower symmetry was looked for, except any that an order of spins or orbitals brings, so the crystal may be unstable against one.", "The hull is built from a list of measured and predicted phases of these elements, in the same method. Most of those were relaxed by a learned potential and then loosely by DFT, which in a few left the potential's cell as it was.", "In our tests the cohesive energies of 22 transition metals missed by 0.4 eV per atom on average, and a compound carries its elements' errors in proportion.", "The states at the Fermi level are averaged over about 0.1 eV.", "A label such as Rh1 counts that element's sites, in the structure's order.", "The formation energy is relative to ferromagnetic fcc Co (lower in r²SCAN than its usual form) and fcc Rh.", "Our list of phases has no other structure of this formula, so none was compared.", "r²SCAN puts the magnetic metals Cr, Fe and Co too low in energy beside many of their compounds, so one that has been made can seem unstable, most of all where that element is among its competing phases. In our tests, the formation energies of CoSb, Co₂P, Zr₂Co, HfCo₂, FeGe, FeSi and Cr₃Si lay about 0.1 to 0.2 eV per atom above measured ones, but those of Pt's alloys with Cr or Fe (CrPt₃, FePt, FePt₃ and Fe₃Pt) lay about as far below.", "r²SCAN can give a metal moments that are too large, or that the real one lacks, and can choose the wrong order."], "values": {"formation_energy_eV_per_atom": 0.03, "energy_above_hull_meV_per_atom": 36, "cohesive_energy_eV_per_atom": 5.33, "band_gap_eV": 0.0, "states_at_fermi_level_per_eV_per_atom": 1.31, "unenhanced_sommerfeld_coefficient_mJ_per_K2_per_mol_of_atoms": 3.08, "density_g_per_cm3": 12.07, "volume_Å3_per_atom": 13.49, "magnetic_order": "antiferromagnetic", "kind_of_order_is_decided_in_this_method": true, "net_moment_μB_per_formula_unit": 0.0, "dimensions_of_bonding": 3, "is_polar": false, "nearest_neighbours_Å": {"Rh–Rh": 2.63, "Co–Rh": 2.65}, "neighbours": {"Co": "12 Rh (8 at 2.65 and 4 at 2.66 Å) [cuboctahedron]", "Rh1": "10 Rh at 2.63 to 2.71 Å and 2 Co at 2.65 Å [cuboctahedron]", "Rh2": "1 Co at 2.66 Å and 11 Rh (4 at 2.66, 6 at 2.69 and 1 at 2.70 Å) [cuboctahedron]"}, "shortest_distances_of_other_pairs_Å": {"Co–Co": 3.78}, "lowest_mixture_of_other_formulas": [{"formula": "Rh", "share_of_atoms": 0.794}, {"formula": "Co7Rh6", "space_group": "R-3m", "share_of_atoms": 0.206, "formation_energy_eV_per_atom": -0.029, "structure_is_from": "our own calculations"}], "energy_above_that_mixture_meV_per_atom": 36}, "structure": {"cell": {"a": 8.015, "c": 3.78}, "sites": [["Co", "2a", 0, 0, 0], ["Rh", "8h", 0.3358, 0.3358, 0], ["Rh", "8i", 0.3313, 0, 0]], "relaxed_in": "r²SCAN", "before_relaxation": {"source": "a calculated one from the Open Quantum Materials Database", "space_group": "I4/mmm", "cell": {"a": 8.083, "c": 3.808}, "sites": [["Co", "2a", 0, 0, 0], ["Rh", "8h", 0.3356, 0.3356, 0], ["Rh", "8i", 0.3314, 0, 0]]}}, "notes_on_the_results": {"notes": ["The relaxed crystal is itself among the listed phases, one from OQMD."]}, "run_times": {"relaxation_and_ground_state": ["The learned potential PET-OMat, first guess at the structure, which DFT may not use (9 atoms): 8 s on 4 vCPUs (AMD EPYC).", "r²SCAN single point, 6 runs: from 11 s (9 atoms, 320 k-points, light settings) to 49 s (9 atoms, 648 k-points, spin-polarised) on 4 vCPUs (Intel Xeon), summing to 2.4 min.", "r²SCAN single point, 4 runs (18 atoms, spin-polarised): from 16 s (160 k-points, light settings) to 30 s (180 k-points, light settings) on 16 vCPUs (Intel Xeon), summing to 1.7 min.", "r²SCAN relaxation, 4 runs (spin-polarised): from 13 s (9 atoms, 320 k-points, 4 steps) to 34 s (9 atoms, 648 k-points, 4 steps) on 16 vCPUs, summing to 96 s.", "r²SCAN single point with band energies (18 atoms, 324 k-points, bands at 147 k-points, spin-polarised): 1.8 min on 16 vCPUs (AMD EPYC).", "Together these used 91 vCPU-minutes."]}}